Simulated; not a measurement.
{"formula": "Sr3YCr2O8", "space_group": "P1", "property": "lattice thermal conductivity", "of": {"temperature_K": 300}, "method": {"name": "the phonons' Boltzmann equation with three-phonon, four-phonon and isotope scattering but none by spins, and wave-like tunnelling between branches, on forces from r²SCAN+U", "program": "The DFT code, phono3py 4.13 and FourPhonon 1.3, with our own scripts for the force constants", "known_error": "Our test against measurement left out runs that failed such a check."}, "notes": ["The crystal is taken as perfectly ordered, and any mixing of its elements on one kind of site, as in a solid solution, would usually lower the conductivity, and greatly if their masses differ widely.", "The forces are those of the antiferromagnetic state that was calculated, at 0 K. Heat that the spins carry is left out, and so is their scattering of phonons. That scattering would lower the lattice's part, above all where the spins are disordered. In our test at 300 K, MnF₂, MnO and MnTe, and NiO and Fe₂O₃ with a U, came out at 0.7 to 1.4 times their measured conductivities, but Cr₂O₃ at 3.4 times.", "An element's sites are numbered in the order in which the structure lists them.", "Wavevectors q are in the reciprocal axes of the conventional cell.", "The remaining notes are on the crystal's structure and ground state.", "In our tests on oxides, the gap in r²SCAN with a U missed measured ones by 0.5 eV on average, and was about as often too wide as too narrow.", "r²SCAN+U can choose the wrong magnetic order, or give one to a crystal that really has none.", "With a U, an order of the d orbitals can distort a crystal far more than it really does."], "caution": "Some of these results are doubtful; see the notes after them.", "structure": {"cell": {"a": 5.42, "b": 5.421, "c": 6.686, "alpha": 66.14, "beta": 89.57, "gamma": 88.84}, "sites": [["Sr", "1a", 0, 0, 0], ["Sr", "1a", 0.0037, 0.7144, 0.5752], ["Sr", "1a", 0.5031, 0.5035, 0.9953], ["Y", "1a", 0.476, 0.1929, 0.5604], ["Cr", "1a", 0.5024, 0.858, 0.285], ["Cr", "1a", 0.9996, 0.3604, 0.2843], ["O", "1a", 0.0506, 0.1868, 0.6073], ["O", "1a", 0.2512, 0.1206, 0.2735], ["O", "1a", 0.2572, 0.5997, 0.2906], ["O", "1a", 0.4859, 0.7374, 0.6054], ["O", "1a", 0.5169, 0.0322, 0.93], ["O", "1a", 0.7458, 0.5758, 0.3173], ["O", "1a", 0.7468, 0.1077, 0.3], ["O", "1a", 0.9875, 0.5191, 0.976]], "relaxed_in": "r²SCAN+U (U = 1 eV on Cr)", "starting_structure": "a guess, made by putting other elements into a known structure and scaling its cell"}, "values": {"conductivity_W_per_m_K": null}, "ground_state": {"method": "r²SCAN+U", "program": "dft", "energy_above_hull_meV_per_atom": 15, "magnetic_order": "antiferromagnetic", "kind_of_order_is_decided_in_this_method": false}, "notes_on_the_results": {"notes": ["Those differ slightly, which adds to the error of any difference between the runs, and can by itself fail a check.", "The conductivity isn't settled, since the fitted force constants miss the cubic forces by 40.5%, where the limit is 25%. That is a failure of the fit, which in a magnet or a metal can come of the electrons changing their state as the atoms move.", "The solution itself came to 3.74 W/(m K), as a mean over directions. That and the figures below may be far off, and count as no values. The force constants were fitted to the forces in 136 randomly displaced supercells, with Born charges found by perturbation theory with PBEsol+U, on the crystal as relaxed in that, with a U of 2.8 eV on Cr.", "By direction, the solution came to 3.90 W/(m K) along a, 3.50 along b and 3.88 along c, and its principal values are 3.39, 3.83 and 3.99. The lowest lies 18° from the normal to a and c.", "The heat capacity is 2.62 MJ/(m³ K). In displacements as large as classical thermal motion's, the cubic forces are 16% of the harmonic ones. The strongest bonds set that figure, which says little of a loosely held atom. Over all the modes, most of which carry little heat, the phonons' widths are on average 3.0% of their frequencies. Four-phonon collisions make 5% of the scattering of those that carry the heat.", "Half of the heat is carried by phonons below 61 cm⁻¹, and nine tenths below 208, in a spectrum that reaches 714. Half is carried by free paths of over 33 nm, in modes that hold 0.43% of the heat capacity. Half is carried by phonons that are faster than 3.5 km/s, and half by those that live longer than 8.3 ps. These medians follow whichever modes still carry the heat, so more scattering can raise them.", "By frequency, in steps of 50 cm⁻¹ from zero, the shares of the heat are 33, 46, 7, 4, 3, 2 and 1%, with 5% above 350. By branch, counted from the lowest at each wavevector, the first 6 carry 22, 33, 27, 1, 1 and 1%, and the other 36 together 16%.", "These are the 8 modes with the largest shares of the heat on this mesh of 567 wavevectors, each with its number of equivalent wavevectors, its frequency, speed and lifetime, and their joint share: branch 3 at q = (1/9, 0, 0), ×2, 44 cm⁻¹, 6.1 km/s, 24 ps, 3.8%; branch 3 at q = (0, 1/9, 1/7), ×2, 56 cm⁻¹, 6.3 km/s, 16 ps, 3.1%; branch 2 at q = (0, 0, 1/7), ×2, 30 cm⁻¹, 3.8 km/s, 42 ps, 2.8%; branch 3 at q = (0, 0, 1/7), ×2, 55 cm⁻¹, 6.8 km/s, 12 ps, 2.7%; branch 1 at q = (1/9, 0, 0), ×2, 25 cm⁻¹, 3.7 km/s, 38 ps, 2.3%; branch 3 at q = (0, 1/9, 0), ×2, 48 cm⁻¹, 6.2 km/s, 13 ps, 2.3%; branch 2 at q = (1/9, 0, 0), ×2, 28 cm⁻¹, 4.0 km/s, 30 ps, 2.1%; branch 2 at q = (0, 1/9, 1/7), ×2, 34 cm⁻¹, 3.9 km/s, 26 ps, 1.9%. The modes nearest Γ also stand for the longer waves that the mesh misses, so their shares, and those of the lowest frequencies, depend on the mesh.", "It would be 4% higher without four-phonon scattering, the same with one isotope of each element, and the same by relaxation times, which treat every collision as resisting the flow. Tunnelling between modes gives 14% of it, or 0.51 W/(m K), which is left out of the shares of the heat above. Our own correction for the longest sound waves, which phono3py's mesh samples poorly, gives 16% of the conductivity. In grains of 100 nm, whose walls scatter every phonon, it is 2.75 W/(m K), or 74% as much. That includes 0.52 W/(m K) of tunnelling, which was calculated again with the walls' scattering added to the modes' widths. Of the heat in those grains, tunnelling aside, half is carried below 74 cm⁻¹ and nine tenths below 268, and the lowest three branches carry 73%. With tunnelling, the conductivity within such a grain is 2.85 W/(m K) along a, 2.68 along b and 2.75 along c. Tunnelling isn't calculated again for the mean values without four-phonon scattering and with one isotope of each element, but is held at 0.51 W/(m K).", "By the fitted force constants, the lowest optical mode at Γ is 109 cm⁻¹, with 60% of its kinetic energy on O (24% on O6 and 13% on O3) and 32% on Sr (13% on Sr3 and 13% on Sr1); and the lowest mode of the waves that double the cell, at q = (0, 0, 1/2), is 77 cm⁻¹, with 47% of its kinetic energy on Sr (17% on Sr1 and 16% on Sr3), 22% on O, 20% on Cr (10% on Cr2) and 11% on Y. A mode can be low because its atoms are heavy, so these shares needn't show which atom is held most loosely.", "A separate calculation of its harmonic spectrum, by frozen waves, found no imaginary mode at its own wavevectors.", "The remaining notes are on the crystal's structure and ground state.", "The crystal's relaxation began in space group Amm2 with 14 atoms in the primitive cell, and didn't keep that symmetry.", "The magnetic order is undecided, since the lowest states are too close to rank with confidence.", "The gap depends on the order: in r²SCAN+U and on the same k-points, another state, with a net moment of 1.0 μB per formula unit, has a gap that is 0.07 eV wider."]}, "run_times": {"this_property": ["Drawing of randomly displaced supercells: 5 s on 4 vCPUs (AMD EPYC).", "r²SCAN+U single point, 144 runs (spin-polarised): from 2.6 min (84 atoms, 18 k-points) to 38 min (140 atoms, 18 k-points) on 16 vCPUs (AMD EPYC), summing to 25 h.", "r²SCAN+U single point, with its SCF unconverged (140 atoms, 12 k-points, spin-polarised): 2.4 h on 16 vCPUs (AMD EPYC).", "r²SCAN+U single point, with its SCF unconverged, 2 runs (140 atoms, 16 k-points, spin-polarised): 41 to 46 min each on 32 vCPUs (AMD EPYC).", "r²SCAN+U single point (140 atoms, 12 k-points, spin-polarised): 2.4 h on 32 vCPUs (Intel Xeon).", "r²SCAN+U single point, out of memory (140 atoms, 16 k-points, spin-polarised): 21 s on 32 vCPUs (AMD EPYC).", "PBEsol+U single point, 9 runs (28 atoms, spin-polarised): from 21 s (36 k-points) to 90 s (144 k-points) on 16 vCPUs (AMD EPYC), summing to 6.2 min.", "PBEsol+U search for the lowest filling of the orbitals (28 atoms, 12 k-points, spin-polarised, light settings): 5.6 min on 4 vCPUs (AMD EPYC).", "PBEsol+U relaxation (28 atoms, 60 k-points, spin-polarised, 7 steps): 81 s on 16 vCPUs (AMD EPYC).", "PBEsol+U single point with band energies, 3 runs (28 atoms, 120 k-points, spin-polarised): from 60 s (bands at 15 k-points) to 2.6 min (bands at 240 k-points) on 16 vCPUs (AMD EPYC), summing to 5.3 min.", "PBEsol+U DFPT permittivity and Born charges with their ground state (28 atoms, 120 k-points, further k-points of its own for the field's response, spin-polarised): 18 min on 16 vCPUs (AMD EPYC).", "phono3py and FourPhonon, phonon Boltzmann transport with three-phonon scattering and randomly sampled four-phonon processes, after a fit of force constants to given forces (14 atoms, 567 three-phonon q-points): 20 min on 32 vCPUs (AMD EPYC).", "Together these used 580 vCPU-hours."]}}